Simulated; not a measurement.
{"formula": "VO(PO4)", "space_group": "P4/n", "property": "point defect", "of": {"defect": "F on O's site", "site": ["O", "8g", 0.0486, 0.7272, 0.7845]}, "method": {"name": "DD-RSH-CAM supercell at one k-point, with the atoms held where r²SCAN+rVV10 left them after a search in PBEsol, and corrected for its size", "program": "Our DFT code for the hybrid's energies, with VASP 6.6.1 for the search and the defect's orbitals, our DFT code for the band gap and the permittivities, and pydefect 0.10.1 for the correction", "known_error": "Seventeen donors' levels were 0.19 eV from measured ones on average, but the six deeper than 0.1 eV were 0.4 off and the worst 1.7. Those checks against measurement, and any on this hybrid's levels in the notes, took its energies from VASP, and weren't repeated with our DFT code's, which are used here."}, "notes": ["Charges from +1 to −1 were calculated, in a supercell of 84 atoms whose images lie 9.7 Å apart. There, at one mean-value k-point, away from Γ, VASP relaxed eleven defect structures with PBEsol, and then, with r²SCAN+rVV10, the best at each charge that the defect held. A relaxation stops, often at its first step in the second functional, once it is predicted to gain under 4 meV more in the first or 8 meV in the second, and that gain is counted. One that runs out of steps may have up to 50 meV left. The size correction (after Kumagai and Oba) uses a static permittivity of 3.8 to 18.3 by axis. Of two sites it is on the one that is lowest at a charge of +1, by 0.04 eV in PBEsol. Its other charges were started only there, and on another site its levels may differ.", "Only the nearest neighbours are listed, so longer bonds may be left out.", "The remaining notes are on the crystal's structure and ground state.", "The gap in r²SCAN+rVV10 is typically 20 to 30% too narrow, by our tests."], "caution": "Some of these results are doubtful; see the notes after them.", "values": {"host_band_gap_eV": 4.75, "stable_charges": [1, 0], "further_charges_may_be_stable": true, "transition_levels": [{"charges": "+1/0", "above_valence_band_eV": 2.11, "below_conduction_band_eV": 2.63}]}, "structure": {"origin_choice": 2, "cell": {"a": 6.16, "c": 4.156}, "sites": [["V", "2c", 0.25, 0.25, 0.1235], ["P", "2a", 0.25, 0.75, 0], ["O", "2c", 0.25, 0.25, 0.7458], ["O", "8g", 0.0486, 0.7272, 0.7845]], "relaxed_in": "r²SCAN+rVV10", "starting_structure": "a calculated one from the Materials Project"}, "ground_state": {"method": "r²SCAN+rVV10", "program": "our DFT code", "energy_above_hull_meV_per_atom": 21, "magnetic_order": "none"}, "notes_on_the_results": {"notes": ["VASP then ran DD-RSH-CAM on two of the defect's structures and on the perfect cell, with the atoms held. Those are the states that were stable in r²SCAN or might become so, and the hybrid hasn't tested any other charge. The valence-band top is the perfect cell's highest level, moved by r²SCAN's step from its k-point to the true top, and the gap of 4.7 eV is DD-RSH-CAM's by our DFT code. DD-RSH-CAM's share of exact exchange falls from 100% at short range to 24% at long range, which is the inverse of the crystal's electronic permittivity, and is half way between at 0.3 Å. Where a band edge is made of d levels whose shell isn't full, DD-RSH-CAM's gap can be far too wide: by 1 to 3 eV in the monoxides from MnO to NiO (Liu et al., 2020, J. Phys.: Condens. Matter 32, 015502). In our tests it is 0.7 eV too wide in TiO₂, whose shell is empty, and in LiCoO₂, whose cobalt has no moment, it is 6.5 eV where HSE06 gives 4.2. Our DFT code then ran each of VASP's DD-RSH-CAM supercells again, with its own PAW files, starting from VASP's spins, and sought no other spin. The hybrid's energies and forces, the potentials for its size corrections and the perfect cell's levels are all our DFT code's. VASP's runs give only the shapes and heights of the defect's orbitals, which decide whether a state counts, and the atoms' shares of the spin.", "As the Fermi level rises through the gap, the defect's charge goes from +1 to 0. (+1/0) lies 2.11 eV above the valence-band top and 2.63 eV below the conduction-band bottom. No negative state was found to be stable in the gap (but no starting structure put a second electron into the first one's distortion).", "Counting from the valence-band top, the study from r²SCAN+rVV10's energies, in HSE06's gap of 3.1 eV, has (+1/0) at 2.11 eV. That puts (+1/0) 0.99 eV below HSE06's conduction-band bottom. That study's energy at a charge of 0 isn't plain r²SCAN's, whose self-interaction tends to spread a carrier. The trapped electron's energy is taken from its orbital, as calculated in the same structure without that carrier.", "At a charge of +1, it has 1 P at 1.61 Å and 1 V at 2.18 Å, where O had 1 P at 1.54 Å and 1 V at 1.88 Å. At a charge of 0, with one unpaired electron and 77% of the atoms' spin on one V, it has 1 P at 1.60 Å and 1 V at 2.12 Å, where O had 1 P at 1.54 Å and 1 V at 1.88 Å.", "At a charge of 0, DD-RSH-CAM leaves a force of 1.9 eV/Å, net of any in the perfect cell, on an atom, so that state might gain up to some tenths of an eV by relaxing. With self-interaction taken out, the study in r²SCAN traps an electron 0.99 eV from the conduction-band bottom, at a charge of 0. Methods can differ by half an eV or more on such a carrier, even on one structure.", "At a charge of −1 the extra electrons spread widely from each of the search's usual starting structures that settled in PBEsol, whose conduction band lies too low. So four distorted starting structures were relaxed again at a k-point where that band lies 0.08 eV higher. None gave a settled structure with those electrons localised in the gap. A DX centre isn't ruled out.", "The remaining notes are on the crystal's structure and ground state.", "The crystal lies 21 meV per atom above another structure of this formula, one from the Materials Project in space group P4/n too but with its atoms arranged differently."]}, "run_times": {"this_property": ["Our DFT code, r²SCAN DFPT permittivity and Born charges with their ground state (14 atoms, 90 k-points, further k-points of its own for the field's response): 10 s on 16 vCPUs (AMD EPYC).", "Our DFT code, RPA@r²SCAN dielectric matrix at one q-point with its ground state (14 atoms, 4 k-points, 658 empty bands, 150 eV screening cutoff): 10 s on 16 vCPUs (AMD EPYC).", "Our DFT code, DD-RSH-CAM single point (14 atoms, 54 k-points): 24 s on 16 vCPUs (AMD EPYC).", "Our DFT code, DD-RSH-CAM's screened stand-in single point with band energies (14 atoms, 54 k-points, bands at 1 k-point): 35 s on 16 vCPUs (AMD EPYC).", "Our DFT code, r²SCAN single point, 2 runs (14 atoms): 7 s (54 k-points) and 11 s (216 k-points) on 4 vCPUs (AMD EPYC).", "Our DFT code, r²SCAN single point with band energies, 3 runs (14 atoms): from 6 s (54 k-points, bands at 6 k-points) to 12 s (54 k-points, bands at 67 k-points) on 4 vCPUs (AMD EPYC), summing to 28 s.", "Our DFT code, HSE06 single point with band energies (14 atoms, 54 k-points, bands at 1 k-point): 34 s on 16 vCPUs (AMD EPYC).", "Our DFT code, r²SCAN DFPT Γ-point phonons, permittivity and Born charges with their ground state (14 atoms, 90 k-points, further k-points of its own for the field's response): 34 s on 16 vCPUs (AMD EPYC).", "pydefect, finite-size charge corrections, 15 runs: 2 to 3 s each on 4 vCPUs, summing to 35 s.", "Our DFT code, DD-RSH-CAM single point of a supercell, 3 runs (84 atoms, 1 k-point): from 4.5 min to 9.8 min (spin-polarised) on 4 vCPUs (Intel Xeon), summing to 21 min.", "Its runs, timed or not, include those on the perfect crystal, and the semilocal search for the defect's structures."]}}